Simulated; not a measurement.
{"material": "amorphous SiO₂/largely crystalline HfO₂ with an oxide layer of 75% B and 25% Hg", "family": "dipole layers between amorphous silica and largely crystalline hafnia", "design": {"dopant": "Hg", "codopant": "B", "share": 75}, "added_cations_1e14_per_cm2": {"B": 5.44, "Hg": 1.81}, "method": "Learned potentials made this structure. NEP89 quenched the two films, and PET-MAD relaxed them, and then, with every mass set to 25 u, melted the middle of the stack at 5000 K, held it at 3200 K for 4.5 ps, cooled it to 1400 K in 9 ps and then to 100 K, and relaxed it. r²SCAN at 500 eV (PAW, Γ point, dipole correction) then relaxed it for up to 12 steps, towards 0.12 eV/Å. Atoms tagged 0 stayed where the potentials put them, and those tagged 2 moved as one body. The undoped stacks' and crystalline oxides' values were calculated beforehand in the DFT code, with the same PAW files. A threshold shift is the vacuum step of a blank, which is the same stack with a layer of HfO₂, less this stack's.", "check_against_measurements": "This method missed its check: for six elements, differences between mean shifts were 0.32 V off, where 0.25 was allowed and predicting no change gives 0.44. That supports a large change's direction, and not its size. The other quantities are unchecked. No measured shift was compared for B. No measured shift was compared for Hg.", "limits": "There is no silicon channel, gate metal or fixed charge, and the layer was put at the interface by hand. The potentials have no explicit long-range electrostatics. PET-MAD's energies favour large dipoles more than r²SCAN's do, so it probably exaggerates differences between layers. The slab's free faces can set its gap. The melt's height is fixed by an assumed volume for each oxide, which the added thickness mostly repeats.", "note": "This is one small glass. Its step scatters from glass to glass by 0.6 to 1.2 V, depending on the layer, so only the mean of many is a prediction. A state's shares are as the DFT code divides it among the atoms, and another division would give other shares.", "zero_of_the_shifts": "The blank only adds HfO₂ to HfO₂, which should shift nothing, yet its vacuum step lies 0.26 ± 0.05 V from that of the stack with no layer, for an unknown cause. So the zero of these shifts is unsure by about that much, and those from the blank were mostly more negative than the measured ones.", "threshold_shift_of_all_cells_V": {"mean": -0.563, "standard_error": 0.1, "cells": 96, "mean_from_the_stack_with_no_layer": -0.303}, "r2SCAN": {"vacuum_step_hafnia_less_silica_eV": -0.934, "slab_gap_eV": 4.031, "highest_filled_state_shares": {"O": 0.95, "Si": 0.0, "Hf": 0.05, "Hg": 0.0, "B": 0.0}, "lowest_empty_state_shares": {"O": 0.5, "Si": 0.01, "Hf": 0.08, "Hg": 0.37, "B": 0.04}, "threshold_shift_V": -0.462, "largest_force_left_eV_per_angstrom": 0.106, "dopants": {"B": {"effective_coordination_number": 2.8, "oxygen_bond_angstrom": 1.357, "share_of_its_oxygens_on_Si": 0.0, "share_of_its_oxygens_on_Hf": 0.79}, "Hg": {"effective_coordination_number": 2.01, "oxygen_bond_angstrom": 1.975, "share_of_its_oxygens_on_Si": 0.5, "share_of_its_oxygens_on_Hf": 0.25}}, "Si_O_Si_bridges": 47, "oxygens_on_one_Si": 2, "O_O_bonds": 0}, "structure_from_the_learned_potentials": {"cell_angstrom": [10.5, 10.5, 29.0], "elements": "O O Si O Si O O O O O Si Si O O O O O O O Si O O Si O O O O O Si O O O O Si O Si O Si O O Si O O O Si O O O Si O Si Si Si Si Si O O O O O O O O O Si Si Si Si O Si O Si O O O Hf O O O O O O O Hf Hf O O O O O Hf Hf O O O O O O Hf Hf O O Hf O Hf O O Hf Hf O Hf Hf O O Hf O Hf O O Hf O O O O O O Hf O Hf O O Hf O O O Hf O Hf Hf O O Hf Hf O O Hg O O O B O O O B O B O Hg O O B B B", "tags": "1110110010000111110001001100101010111010100110110100000000110000011111112122121211122221112122111121111112211221122212222121222211221112112221121111111111111111111", "positions_angstrom": [[2.553, 3.404, 11.681], [10.227, 4.66, 9.601], [1.981, 0.582, 9.61], [2.556, 7.418, 8.804], [0.716, 0.992, 12.174], [7.442, 1.685, 12.929], [2.048, 0.667, 7.977], [3.734, 3.728, 6.043], [1.719, 9.516, 9.908], [0.396, 8.59, 7.759], [4.088, 7.032, 8.454], [5.14, 9.681, 6.925], [4.251, 5.845, 7.366], [0.829, 1.295, 10.533], [9.386, 9.155, 15.312], [8.298, 4.058, 12.454], [0.21, 7.337, 10.033], [0.825, 5.481, 11.78], [7.866, 5.01, 7.654], [4.957, 4.532, 6.728], [5.914, 10.472, 8.126], [8.278, 10.478, 9.347], [1.022, 4.642, 8.617], [4.654, 8.32, 7.664], [6.446, 1.432, 10.512], [6.395, 8.92, 10.287], [7.579, 8.41, 7.955], [7.849, 2.363, 8.394], [8.73, 2.507, 12.337], [9.134, 9.117, 5.883], [10.175, 2.055, 12.909], [1.551, 3.405, 7.705], [7.164, 4.262, 10.028], [1.189, 8.236, 9.107], [5.708, 10.283, 12.459], [10.217, 5.929, 10.656], [4.87, 7.876, 12.109], [7.139, 3.821, 8.474], [3.464, 5.778, 11.866], [9.204, 5.132, 5.511], [2.262, 4.905, 11.259], [6.347, 9.361, 5.849], [3.873, 10.435, 6.251], [2.258, 4.958, 9.626], [6.149, 8.843, 11.896], [7.524, 7.031, 5.768], [6.149, 5.618, 11.926], [0.363, 9.975, 12.509], [2.306, 0.413, 6.393], [3.34, 1.197, 10.3], [7.704, 5.474, 6.106], [7.001, 9.549, 8.949], [0.225, 5.644, 5.899], [2.143, 3.384, 6.163], [7.676, 8.526, 6.33], [5.615, 3.677, 7.945], [6.231, 4.824, 5.699], [2.024, 1.841, 5.66], [4.891, 6.577, 9.777], [8.905, 2.136, 10.775], [0.423, 7.21, 5.443], [0.58, 5.734, 7.493], [1.295, 9.807, 5.728], [1.266, 4.502, 5.334], [0.193, 8.676, 6.168], [4.847, 6.435, 11.391], [7.556, 5.033, 11.387], [7.883, 1.49, 9.743], [8.697, 6.168, 11.129], [6.09, 1.296, 12.097], [4.756, 2.168, 12.358], [3.268, 1.967, 11.758], [9.227, 6.858, 21.831], [2.457, 5.283, 17.747], [7.477, 9.61, 23.604], [5.73, 8.321, 23.225], [5.798, 7.807, 18.088], [2.231, 4.338, 21.641], [1.696, 9.384, 15.309], [3.981, 1.928, 23.663], [0.585, 8.161, 19.968], [5.865, 3.692, 14.828], [7.559, 0.138, 19.96], [9.233, 3.079, 23.229], [0.478, 0.494, 22.13], [5.735, 4.329, 21.644], [0.483, 1.928, 23.658], [6.406, 2.489, 19.22], [2.343, 7.826, 18.021], [0.437, 2.872, 19.534], [9.228, 8.322, 23.223], [9.445, 9.492, 19.504], [3.974, 9.612, 23.599], [7.478, 7.17, 23.651], [6.833, 2.026, 16.219], [3.518, 3.329, 18.796], [4.484, 7.219, 16.05], [6.002, 10.272, 17.812], [7.479, 5.738, 22.125], [5.678, 8.907, 16.281], [3.533, 0.524, 19.974], [4.173, 5.695, 19.976], [6.042, 9.218, 19.576], [9.36, 5.748, 18.01], [2.306, 9.301, 19.556], [3.976, 7.172, 23.651], [3.979, 4.367, 23.597], [2.018, 1.725, 19.187], [0.162, 10.1, 16.554], [0.474, 9.613, 23.595], [3.977, 5.741, 22.125], [7.503, 6.541, 18.144], [7.817, 8.085, 19.464], [7.483, 1.926, 23.666], [3.979, 0.494, 22.137], [0.48, 4.368, 23.592], [4.034, 6.747, 18.29], [5.733, 9.58, 21.646], [2.23, 6.86, 21.827], [5.733, 3.076, 23.231], [2.232, 1.608, 21.843], [0.409, 5.552, 19.993], [5.728, 6.854, 21.834], [10.146, 8.461, 17.763], [2.226, 9.584, 21.641], [9.231, 4.333, 21.641], [2.232, 3.08, 23.227], [5.732, 1.605, 21.849], [7.394, 1.357, 17.987], [1.807, 0.09, 17.952], [9.23, 1.608, 21.845], [7.48, 0.491, 22.138], [0.584, 0.269, 20.066], [8.698, 3.129, 17.859], [10.389, 3.819, 16.328], [2.228, 8.324, 23.22], [4.136, 9.968, 15.408], [5.546, 4.182, 19.535], [0.478, 5.743, 22.119], [7.483, 4.366, 23.599], [9.223, 9.583, 21.644], [9.508, 4.198, 19.539], [0.632, 6.812, 18.447], [0.479, 7.172, 23.647], [7.393, 8.183, 12.657], [5.223, 5.525, 15.221], [2.251, 1.16, 12.738], [7.462, 5.234, 19.867], [5.8, 5.318, 17.876], [8.118, 8.778, 15.554], [9.16, 0.273, 17.883], [7.651, 7.712, 16.356], [4.122, 8.396, 19.703], [9.046, 3.648, 16.614], [7.074, 9.548, 15.092], [0.725, 2.746, 16.486], [8.082, 3.984, 15.711], [9.12, 9.116, 12.575], [1.925, 2.924, 17.237], [0.42, 1.526, 16.048], [6.893, 3.225, 15.584], [2.91, 9.683, 15.331], [2.652, 3.957, 17.918]]}, "structure_after_r2SCAN": {"cell_angstrom": [10.5, 10.5, 29.0], "elements": "O O Si O Si O O O O O Si Si O O O O O O O Si O O Si O O O O O Si O O O O Si O Si O Si O O Si O O O Si O O O Si O Si Si Si Si Si O O O O O O O O O Si Si Si Si O Si O Si O O O Hf O O O O O O O Hf Hf O O O O O Hf Hf O O O O O O Hf Hf O O Hf O Hf O O Hf Hf O Hf Hf O O Hf O Hf O O Hf O O O O O O Hf O Hf O O Hf O O O Hf O Hf Hf O O Hf Hf O O Hg O O O B O O O B O B O Hg O O B B B", "tags": "1110110010000111110001001100101010111010100110110100000000110000011111112122121211122221112122111121111112211221122212222121222211221112112221121111111111111111111", "positions_angstrom": [[2.528, 3.404, 11.687], [10.225, 4.654, 9.597], [1.978, 0.581, 9.611], [2.556, 7.418, 8.804], [0.704, 0.999, 12.175], [7.43, 1.686, 12.932], [2.048, 0.667, 7.977], [3.734, 3.728, 6.043], [1.717, 9.516, 9.91], [0.396, 8.59, 7.759], [4.088, 7.032, 8.454], [5.14, 9.681, 6.925], [4.251, 5.845, 7.366], [0.817, 1.289, 10.531], [9.199, 9.248, 15.431], [8.277, 4.057, 12.462], [0.208, 7.334, 10.026], [0.816, 5.482, 11.775], [7.866, 5.01, 7.654], [4.957, 4.532, 6.728], [5.914, 10.472, 8.126], [8.272, 10.482, 9.354], [1.022, 4.642, 8.617], [4.654, 8.32, 7.664], [6.442, 1.446, 10.515], [6.402, 8.915, 10.288], [7.579, 8.41, 7.955], [7.849, 2.363, 8.394], [8.718, 2.507, 12.342], [9.134, 9.117, 5.883], [10.169, 2.067, 12.908], [1.551, 3.405, 7.705], [7.161, 4.265, 10.026], [1.189, 8.236, 9.107], [5.693, 10.288, 12.442], [10.211, 5.928, 10.649], [4.86, 7.877, 12.104], [7.139, 3.821, 8.474], [3.458, 5.777, 11.863], [9.204, 5.132, 5.511], [2.255, 4.906, 11.261], [6.347, 9.361, 5.849], [3.873, 10.435, 6.251], [2.253, 4.958, 9.628], [6.136, 8.846, 11.894], [7.524, 7.031, 5.768], [6.141, 5.619, 11.923], [0.332, 9.991, 12.532], [2.306, 0.413, 6.393], [3.328, 1.208, 10.302], [7.704, 5.474, 6.106], [7.001, 9.549, 8.949], [0.225, 5.644, 5.899], [2.143, 3.384, 6.163], [7.676, 8.526, 6.33], [5.615, 3.677, 7.945], [6.231, 4.824, 5.699], [2.024, 1.841, 5.66], [4.888, 6.578, 9.777], [8.898, 2.14, 10.78], [0.423, 7.21, 5.443], [0.58, 5.734, 7.493], [1.295, 9.807, 5.728], [1.266, 4.502, 5.334], [0.193, 8.676, 6.168], [4.841, 6.436, 11.391], [7.547, 5.035, 11.388], [7.878, 1.493, 9.747], [8.693, 6.162, 11.124], [6.079, 1.302, 12.095], [4.745, 2.173, 12.358], [3.257, 1.974, 11.762], [9.061, 6.919, 21.982], [2.31, 5.353, 17.877], [7.311, 9.672, 23.755], [5.564, 8.383, 23.375], [5.628, 7.88, 18.241], [2.066, 4.399, 21.792], [1.487, 9.553, 15.413], [3.815, 1.989, 23.814], [0.389, 8.234, 20.121], [5.707, 3.76, 14.964], [7.386, 0.222, 20.112], [9.068, 3.14, 23.38], [0.313, 0.555, 22.281], [5.569, 4.391, 21.795], [0.317, 1.989, 23.809], [6.187, 2.547, 19.345], [2.155, 7.893, 18.178], [0.255, 2.942, 19.672], [9.062, 8.384, 23.374], [9.258, 9.582, 19.659], [3.809, 9.673, 23.75], [7.313, 7.231, 23.802], [6.728, 2.083, 16.313], [3.351, 3.404, 18.946], [4.32, 7.272, 16.2], [5.864, 10.337, 17.928], [7.313, 5.8, 22.275], [5.513, 8.955, 16.417], [3.353, 0.594, 20.108], [4.006, 5.768, 20.12], [5.864, 9.305, 19.713], [9.18, 5.841, 18.167], [2.119, 9.37, 19.706], [3.81, 7.233, 23.801], [3.813, 4.428, 23.747], [1.843, 1.794, 19.318], [-0.046, 10.211, 16.705], [0.309, 9.674, 23.746], [3.812, 5.802, 22.275], [7.324, 6.62, 18.3], [7.64, 8.173, 19.615], [7.317, 1.987, 23.816], [3.814, 0.555, 22.287], [0.315, 4.43, 23.743], [3.853, 6.824, 18.443], [5.567, 9.642, 21.797], [2.064, 6.922, 21.977], [5.568, 3.137, 23.382], [2.066, 1.669, 21.993], [0.242, 5.624, 20.136], [5.563, 6.916, 21.985], [9.973, 8.575, 17.913], [2.061, 9.645, 21.792], [9.066, 4.394, 21.792], [2.066, 3.141, 23.378], [5.566, 1.666, 22.0], [7.207, 1.446, 18.118], [1.62, 0.156, 18.085], [9.064, 1.67, 21.996], [7.315, 0.552, 22.288], [0.421, 0.341, 20.209], [8.501, 3.228, 18.018], [10.211, 3.941, 16.525], [2.062, 8.385, 23.371], [3.944, 10.028, 15.623], [5.379, 4.262, 19.682], [0.312, 5.804, 22.27], [7.318, 4.428, 23.75], [9.057, 9.645, 21.795], [9.346, 4.28, 19.699], [0.437, 6.906, 18.599], [0.314, 7.234, 23.797], [7.372, 8.191, 12.674], [5.069, 5.578, 15.396], [2.24, 1.157, 12.734], [7.287, 5.308, 20.021], [5.63, 5.39, 18.019], [7.942, 8.823, 15.656], [8.975, 0.371, 18.042], [7.497, 7.785, 16.517], [3.948, 8.476, 19.832], [8.862, 3.767, 16.789], [6.863, 9.504, 15.129], [0.533, 2.855, 16.663], [7.902, 4.105, 15.88], [9.075, 9.163, 12.62], [1.748, 3.003, 17.39], [0.197, 1.646, 16.216], [6.747, 3.306, 15.715], [2.71, 9.804, 15.495], [2.49, 4.031, 18.065]]}, "run_times": ["melt and quench of 2 cells with the learned potential PET-MAD, 64 runs (163 atoms): 2,008 to 6,392 s each on 4 vCPUs (AMD EPYC, Intel Xeon).", "r²SCAN relaxation, 120 runs (163 atoms): 135 to 1,587 s each on 16 vCPUs (AMD EPYC, Intel Xeon).", "HSE06 single point, 3 runs (163 atoms): 745 to 1,022 s each on 16 vCPUs (Intel Xeon)."]}